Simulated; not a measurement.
{"formula": "SrGeN2", "space_group": "P2_1/c", "property": "electric field gradients and quadrupole couplings", "method": {"name": "r²SCAN", "program": "dft", "known_error": "In our tests on 74 crystals, 83 quadrupole couplings of various elements lay typically 10% from the measured ones, and within 25% four times in five, though small ones can be far off."}, "notes": ["The gradients are for atoms at rest. Vzz is the tensor's principal value of largest size. A coupling is the size of eQVzz/h, for the isotope's tabulated quadrupole moment Q (Stone, IAEA, INDC(NDS)-0833, 2021). A site's number counts its element's sites in the structure's order.", "The remaining notes are on the crystal's structure and ground state.", "The gap in r²SCAN is typically 20 to 30% too narrow, by our tests."], "caution": "Some of these results are doubtful; see the notes after them.", "structure": {"cell": {"a": 5.958, "b": 7.81, "c": 5.611, "beta": 111.27}, "sites": [["Sr", "4e", 0.1542, 0.0956, 0.3255], ["Ge", "4e", 0.399, 0.6441, 0.4078], ["N", "4e", 0.2731, 0.0795, 0.9237], ["N", "4e", 0.2954, 0.6821, 0.0605]], "relaxed_in": "r²SCAN", "starting_structure": "a calculated one from the Open Quantum Materials Database"}, "values": {"sites": {"Sr": {"Vzz_1e21_V_per_m2": -7.31, "asymmetry": 0.7, "isotope": "87Sr", "quadrupole_coupling_size_MHz": 53.9, "highest_NQR_line_MHz": 8.62}, "Ge": {"Vzz_1e21_V_per_m2": 5.45, "asymmetry": 0.53, "isotope": "73Ge", "quadrupole_coupling_size_MHz": 25.8, "highest_NQR_line_MHz": 4.2}, "N1": {"Vzz_1e21_V_per_m2": -4.28, "asymmetry": 0.85, "Vzz_axis": "at 87° to its shortest bond (to Ge)", "isotope": "14N", "quadrupole_coupling_size_MHz": 2.12, "highest_NQR_line_MHz": 2.04}, "N2": {"Vzz_1e21_V_per_m2": 4.4, "asymmetry": 0.63, "Vzz_axis": "at 27° to its shortest bond (to Ge)", "isotope": "14N", "quadrupole_coupling_size_MHz": 2.17, "highest_NQR_line_MHz": 1.97}}}, "ground_state": {"method": "r²SCAN", "program": "dft", "energy_above_hull_meV_per_atom": 30, "magnetic_order": "none"}, "notes_on_the_results": {"notes": ["By Löwdin's projections, N1's p orbital along the axis of Vzz holds 1.59 electrons, and the two across it 1.38 each on average; N2's p orbital along the axis of Vzz holds 1.30 electrons, and the two across it 1.53 each on average. These counts move charge from anions to cations, so they compare only between sites with like neighbours, and to about 0.03 electron. In our tests such counts followed large changes of a gradient, but not always those of about 10%.", "Where the asymmetry is near 1, Vzz's sign and axis say little.", "The remaining notes are on the crystal's structure and ground state.", "The crystal lies 30 meV per atom above another structure of this formula, one from Alexandria in space group C2/c."]}, "run_times": {"this_property": ["r²SCAN single point with electric field gradients (16 atoms, 160 k-points): 7 s on 16 vCPUs (AMD EPYC).", "r²SCAN single point (16 atoms, 160 k-points): 11 s on 16 vCPUs (AMD EPYC).", "Together these used 4.8 vCPU-minutes."]}}